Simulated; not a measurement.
{"formula": "Na2EuF6", "space_group": "Amm2", "property": "band gap", "method": {"name": "HSE06, without phonons or spin–orbit coupling", "program": "dft", "known_error": "In our tests HSE06 and r²SCAN disagreed on which magnets are half-metals, as on Co₂MnSi and Co₂FeSi, and we have no test of one spin's gap against measurement."}, "notes": ["HSE06 exaggerates a metal's splitting of the spins, and can make a half-metal of one that really has no such gap, or no moments.", "The calculation keeps the crystal's symmetry, so it could miss a gap that needs orbitals or charges to order, or atoms to pair.", "The remaining notes are on the crystal's structure and ground state.", "r²SCAN puts Eu's filled 4f levels too high, which narrows the gap of a compound of divalent Eu or closes it, and its volume can be 5% too small. It also binds trivalent Eu too weakly, by about 0.6 eV for each Eu atom beyond its usual error, in our test against measurement.", "r²SCAN can choose the wrong magnetic order, or give one to a crystal that really has none."], "caution": "Some of these results are doubtful; see the notes after them.", "structure": {"cell": {"a": 3.6, "b": 10.256, "c": 5.932}, "sites": [["Na", "4d", 0, 0.1669, 0], ["Eu", "2b", 0.5, 0, 0.4993], ["F", "2a", 0, 0, 0.7513], ["F", "2b", 0.5, 0, 0.1245], ["F", "4d", 0, 0.125, 0.3728], ["F", "4e", 0.5, 0.196, 0.6665]], "relaxed_in": "r²SCAN", "starting_structure": "a guess, made by putting other elements into another crystal's structure, and relaxing or resizing it with learned potentials"}, "values": {"band_gap_eV": 0.0, "gap_of_one_spin_eV": 9.07}, "ground_state": {"method": "r²SCAN", "program": "dft", "energy_above_hull_meV_per_atom": 38, "band_gap_eV": 0.06, "magnetic_order": "ferromagnetic"}, "notes_on_the_results": {"notes": ["The valence and conduction bands overlap, by at least 0.34 eV.", "It is a half-metal in HSE06: the minority spin has a gap of 9.07 eV, with the Fermi level about 1.0 eV above the gap's lower edge.", "HSE06's state is the lower of two that were found with the d or f orbitals filled differently, by 4 meV per atom.", "In r²SCAN it isn't a half-metal.", "The remaining notes are on the crystal's structure and ground state.", "The crystal's relaxation began in space group P321 with 9 atoms in the primitive cell, and didn't keep that symmetry.", "Its Eu has a moment of about 6 μB, which marks it as trivalent, or nearly so. The real trivalent ion has no moment in its ground state, since its orbital moment, which is left out here, cancels its spin. r²SCAN also puts its one empty majority-spin 4f level at or just above the Fermi level, which closes any real gap or makes it far too narrow."]}, "run_times": {"this_property": ["HSE06 single point with band energies, 2 runs (9 atoms, 60 k-points, bands at 8 k-points, spin-polarised): 69 to 77 s each on 16 vCPUs (Intel Xeon).", "PBEsol+U single point (9 atoms, 36 k-points, spin-polarised): 14 s on 4 vCPUs (Intel Xeon).", "PBEsol+U search for the lowest filling of the orbitals (9 atoms, 36 k-points, spin-polarised, light settings): 74 s on 4 vCPUs (Intel Xeon).", "PBEsol+U single point (9 atoms, 36 k-points, spin-polarised): 13 s on 4 vCPUs (Intel Xeon).", "Together these used 46 vCPU-minutes."]}}